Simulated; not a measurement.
{"reaction": "[Zr(OH)₄(H₂O)₂] + C₃H₇NO₂ ⇌ [Zr(C₃H₆NO₂)(OH)₃(H₂O)] + 2 H₂O", "what": "Exchange of hydroxide, oxide or water for C₃H₇NO₂, to give Zr(IV) with 1 × L-alaninate, at a net charge of 0", "ligand": {"name": "L-alaninate", "as_a_neutral_molecule": "C₃H₇NO₂", "SMILES_without_its_movable_protons,_and_with_its_donors_numbered": "[NH2:1][C@@H](C)C([O-:2])=[O:3]"}, "about": "An equilibrium in water at 25 °C and infinite dilution, of the sort that decides what wet etches, cleans and polishes dissolve and keep in solution. A complex here has one central atom, and is given in its lowest form found, with whatever number of bound waters that has. Ions and ligands are crossed to fill series, so many of these species would really precipitate, polymerise or react further, or form too slowly to be seen, and none of that is considered.", "series": ["Exchange of hydroxide, oxide or water for C₃H₇NO₂, to give M(IV) with 1 × L-alaninate, at a net charge of 0", "Exchange of hydroxide, oxide or water for L, with a charge of 0, to give Zr(IV) with 1 × L, at a net charge of 0", "Exchange of hydroxide, oxide or water for C₃H₇NO₂, to give Zr(IV) with n × L-alaninate, at a net charge of 0", "Exchange of hydroxide, oxide or water for C₃H₇NO₂, to give Zr(IV) with 1 × L-alaninate, at a net charge of q"], "method": {"solvent": "There are two models of the water, both inside a continuum. The fuller one gives each solute 12 explicit outer waters, beyond any that are bound to its centre. The other has no outer waters. The continuum has no hydrogen bonds, and hydrates small or highly charged ions too weakly, so without outer waters a reaction that neutralises charge is often too favourable by many powers of ten.", "structures": "The learned potential OrbMol-v2, with a cheap continuum and corrections from DFT, searched the number of bound waters, the donors, the protons' places, the shape and the conformation. The lowest forms were then relaxed in B3LYP-D4 by PySCF, in C-PCM water with SMD's radii, with def2-SVP on H to F, def2-TZVP on heavier atoms (less the main groups' f functions), and diffuse functions on N, chalcogens and halogens. They were ranked by their free energy in ωB97M-V, the main method, less 8 kJ/mol for each bound water, which is our estimate of its gain from outer waters. The lowest was given outer waters, as were any close second and any likely form with one or two more bound waters, which may last only among outer ones. The lowest of those was then taken, by that method and the potential's vibrations, or by DFT's own where those were in doubt. It's used in every method. The model with no outer waters uses the form from which that cluster was begun, which needn't be its own lowest. Except under its clusters, a species is described below as it is with no outer waters.", "outer_waters": "The learned potential searched about 250 arrangements of the outer waters on that form, and B3LYP-D4 relaxed the whole of the likeliest cluster in which the solute keeps its protons and ligands. Its vibrations are from one-sided differences of DFT's forces, less the potential's estimate of their anharmonic error. A solute X has the chemical potential of X(H₂O)₁₂, less that of (H₂O)₁₂ at a twelfth of the liquid's concentration. One minimum so stands for the liquid's many arrangements. Bound waters may come off as it relaxes, which leaves more than 12 outer ones, and those further ones are subtracted at water's own chemical potential. The solute's conformation isn't searched again among the waters, so it may keep an inner hydrogen bond that they would really open. A free ligand, or an ion with only water's ligands, usually has the mean of two or three independent searches. Any CCSD(T) value with outer waters is ωB97M-V's, plus what CCSD(T) changes in the reaction without them, in which each proton is for this counted as H₃O⁺ less H₂O. There is none if a species has another form among the waters.", "free_energies": "All methods share the terms for nuclear motion: a rigid rotor with B3LYP-D4's unscaled harmonic vibrations, from differences of its forces, with Grimme's free-rotor entropy for modes under about 100 cm⁻¹. Small imaginary wavenumbers, which waters' nearly free turns often give, count as real. The terms include the spin's multiplicity and the symmetry number, which for a complex and its clusters is that of its donors on the nearest ideal polyhedron, halved if it's chiral and its ligand isn't. A linear complex has the whole molecule's, if that is larger. Other forms, conformers and orbital degeneracy aren't counted. Solutes are at 1 mol/L, and water is the pure liquid.", "stand_ins": "So it searched again, with a closed-shell element standing in for the centre, for the outer waters of [Zr(OH)₄(H₂O)₂], and for the outer waters of [Zr(C₃H₆NO₂)(OH)₃(H₂O)]. DFT relaxed both results with the real element, and the second was taken if it was clearly lower or a new form.", "energies": "Final energies are single points by PySCF, in the def2-TZVPD basis with density fitting, in SMD's continuum of water at 25 °C, with SMD18's radii for Br and I and at least 2 Å for each metal. Elements past Kr have def2's scalar-relativistic core potentials, and there is no other relativity, no spin–orbit coupling and no counterpoise correction. The second continuum is C-PCM, with 1.2 times the van der Waals radii (1.32 Å for H, and at least 2.4 Å for metals) and no surface tensions. The values in a vacuum are on the same structures. There most ions with two or more negative charges don't bind their last electrons, which only the basis holds in. CCSD(T) is a composite estimate of its basis limit in a vacuum, with ωB97M-V's solvation energy added: Hartree–Fock in quadruple zeta, MP2's correlation extrapolated from triple and quadruple zeta (both by PySCF), and Psi4's DLPNO-CCSD(T) less its local MP2 in triple zeta, with its normal cut-offs, but for a tight one on pairs and looser ones on triples. The bases are jun-cc-pV(n+d)Z for H, B to F and Al to Cl, cc-pwCVnZ for the d block, and aug-cc-pwCVnZ less its highest diffuse shell for the heavier p block, with core potentials from Cu on. The d block's outer cores and the heavier p block's d shells are correlated, and other cores are frozen. On 14 small reactions of ours, the local approximation was 0.014 eV (0.6% of their mean size) from canonical CCSD(T) on average, and at most 0.04 eV (3%), and bound every complex a little too weakly. ", "water": "With outer waters, a water molecule's chemical potential is the step from (H₂O)₁₂ to (H₂O)₁₃, by the means of about 16 searches of each. Without them, it's that of one molecule in the continuum, at 55.34 mol/L.", "properties": "Charges, spins and Wiberg's bond orders are of ωB97M-V's orbitals in SMD, in intrinsic atomic orbitals that are built on the free atoms' Hartree–Fock orbitals. The frontier levels are that calculation's too, where the lowest empty one is often a diffuse state, and the dipole is about the centre of mass.", "tests": "Of 464 species that were searched again with twice the starts, 13 came out over 14 kJ/mol lower with outer waters, which is 2.5 powers of ten in a constant, and 13 as much higher. The largest fall was 25 kJ/mol. Of 925 searches of outer waters on ions that had several, 1 ended over 25 kJ/mol above their middle one, or the lower of two. Such a stray is left out, but wouldn't be noticed in a complex with a ligand, which nearly always has only one. In 189 reactions with no outer waters, ωB97M-V/def2-QZVPPD was 2.9 kJ/mol from the main method on average (4.2% of their free energies' mean size). In 189 reactions with no outer waters, ωB97M-V by Psi4 was 0.9 kJ/mol from the main method on average (1.3% of their free energies' mean size).", "runs": "The runs below include those on rival forms, whose warnings needn't apply to the forms that are used."}, "results": [{"model": "with 12 outer waters", "equation": "[Zr(OH)₄(H₂O)₂] + C₃H₇NO₂ ⇌ [Zr(C₃H₆NO₂)(OH)₃(H₂O)] + 2 H₂O", "known_error": "We found too few measured constants of this sort to check it. As a rough guide, this is the check of our binding constants. Against 553 binding constants that were measured, or follow from measured constants, ωB97M-V's values with 12 outer waters were 2.5 powers of ten off on average (50% of their mean size), with a mean error of +1.8.", "scatter": "Independent searches of one solute's outer waters scatter by about 6 kJ/mol, which here is a standard deviation of about 1.3 in the value.", "log₁₀ K of exchange": {"ωB97M-V": 2.3, "PBE0-D3(BJ)": 3.1, "r²SCAN-D4": 0.6, "CCSD(T)": 2.8}, "agreement": "The 4 methods agree in sign, and span 2.5, or 109% of ωB97M-V's value. They share the structures and the model of the water, whose errors aren't in that spread."}, {"model": "with no outer waters", "equation": "[Zr(OH)₄(H₂O)₂] + C₃H₇NO₂ ⇌ [Zr(C₃H₆NO₂)(OH)₃(H₂O)] + 2 H₂O", "known_error": "We found too few measured constants of this sort to check it. As a rough guide, this is the check of our binding constants. Against 553 binding constants that were measured, or follow from measured constants, ωB97M-V's values with no outer waters were 9.3 powers of ten off on average (185% of their mean size), with a mean error of +9.3.", "log₁₀ K of exchange": {"ωB97M-V": 6.6, "PBE0-D3(BJ)": 7.0, "r²SCAN-D4": 5.4, "LC-ωPBE-D3(BJ)": 7.6, "CCSD(T)": 7.1}, "agreement": "The 5 methods agree in sign, and span 2.2, or 33% of ωB97M-V's value. They share the structures and the model of the water, whose errors aren't in that spread.", "in_another_continuum": {"ωB97M-V in C-PCM": 9.3}}], "free_energy's_parts_kJ_per_mol": {"ωB97M-V energy in a vacuum": -158.2, "ωB97M-V SMD solvation": 128.3, "B3LYP-D4 nuclear motion, with spin and symmetry": -7.9, "total with no outer waters": -37.9, "ωB97M-V change to the model with outer waters": 24.7, "total with 12 outer waters": -13.2}, "species": [{"species": "[Zr(OH)₄(H₂O)₂]", "spin": "singlet", "coordination_number": 6, "shape": "distorted octahedral", "opposite_each_other": ["H₂O and OH", "H₂O and OH", "OH and OH"], "bonds_to_the_centre": [{"donor": "OH", "B3LYP-D4_lengths_Å": [2.015, 2.015, 2.033, 2.061], "ωB97M-V_bond_orders": [0.83, 0.83, 0.79, 0.7]}, {"donor": "H₂O", "B3LYP-D4_lengths_Å": [2.362, 2.386], "ωB97M-V_bond_orders": [0.27, 0.25]}], "ωB97M-V_charges_e": {"Zr": 1.71, "H₂O, on average": 0.15, "OH, on average": -0.51}, "most_positive_proton": {"on": "O", "ωB97M-V_charge_e": 0.434, "B3LYP-D4_bond_length_Å": 0.97}, "ωB97M-V_levels_eV": {"highest filled": -10.62, "lowest empty": 0.563}, "ωB97M-V_dipole_D": 12.21, "ωB97M-V_SMD_solvation_energy_kJ_per_mol": -176.8, "CCSD_T1_diagnostic": 0.0161, "B3LYP-D4_zero_point_energy_kJ_per_mol": 250.1, "symmetry_number": 2, "searched": {"relaxations by the learned potential": 264, "constitutions ranked by DFT": 14, "forms that DFT began to relax": 6}, "other_forms": [{"form": "[Zr(OH)₄(H₂O)]", "spin": "singlet", "shape": "trigonal bipyramidal", "donors": {"OH": 4, "H₂O": 1}, "free_energy_above_it_with_no_outer_waters_kJ_per_mol": {"ωB97M-V": 7.4, "PBE0-D3(BJ)": 0.7, "r²SCAN-D4": 7.3, "LC-ωPBE-D3(BJ)": 3.1}}, {"form": "[Zr(OH)₄(H₂O)₃]", "spin": "singlet", "shape": "capped octahedral", "donors": {"H₂O": 3, "OH": 4}, "free_energy_above_it_with_no_outer_waters_kJ_per_mol": {"ωB97M-V": 27.1, "PBE0-D3(BJ)": 32.0, "r²SCAN-D4": 24.3, "LC-ωPBE-D3(BJ)": 34.2}}], "its_clusters_with_outer_waters": [{"hydrogen_bonds_given_to_the_outer_waters": 7, "hydrogen_bonds_taken_from_them": 5, "ωB97M-V_charge_on_them_e": 0.01, "B3LYP-D4_bonds_to_the_centre_Å": {"OH": [2.018, 2.043, 2.054, 2.1], "H₂O": [2.294, 2.315]}, "ωB97M-V_chemical_potential_less_that_with_no_outer_waters_kJ_per_mol": -18.4}, {"hydrogen_bonds_given_to_the_outer_waters": 7, "hydrogen_bonds_taken_from_them": 4, "ωB97M-V_charge_on_them_e": 0.1, "B3LYP-D4_bonds_to_the_centre_Å": {"OH": [2.018, 2.028, 2.04, 2.074], "H₂O": [2.307, 2.366]}, "ωB97M-V_chemical_potential_less_that_with_no_outer_waters_kJ_per_mol": -4.7}, {"hydrogen_bonds_given_to_the_outer_waters": 8, "hydrogen_bonds_taken_from_them": 7, "ωB97M-V_charge_on_them_e": -0.05, "B3LYP-D4_bonds_to_the_centre_Å": {"OH": [2.003, 2.031, 2.077, 2.115], "H₂O": [2.304, 2.339]}, "ωB97M-V_chemical_potential_less_that_with_no_outer_waters_kJ_per_mol": -9.5}]}, {"species": "C₃H₇NO₂", "spin": "singlet", "the_ligands'_movable_protons_are_on": {"amine N": 1}, "most_positive_proton": {"on": "N", "ωB97M-V_charge_e": 0.387, "B3LYP-D4_bond_length_Å": 1.028}, "ωB97M-V_most_negative_donor's_charge_e": -0.76, "ωB97M-V_levels_eV": {"highest filled": -9.935, "lowest empty": 1.035}, "ωB97M-V_dipole_D": 15.22, "ωB97M-V_SMD_solvation_energy_kJ_per_mol": -184.0, "CCSD_T1_diagnostic": 0.0149, "B3LYP-D4_zero_point_energy_kJ_per_mol": 286.6, "symmetry_number": 1, "searched": {"relaxations by the learned potential": 352, "constitutions ranked by DFT": 4, "forms that DFT began to relax": 12}, "its_clusters_with_outer_waters": [{"hydrogen_bonds_given_to_the_outer_waters": 2, "hydrogen_bonds_taken_from_them": 5, "ωB97M-V_charge_on_them_e": -0.18, "ωB97M-V_chemical_potential_less_that_with_no_outer_waters_kJ_per_mol": -11.4}, {"hydrogen_bonds_given_to_the_outer_waters": 2, "hydrogen_bonds_taken_from_them": 4, "ωB97M-V_charge_on_them_e": -0.12, "ωB97M-V_chemical_potential_less_that_with_no_outer_waters_kJ_per_mol": -6.8}, {"hydrogen_bonds_given_to_the_outer_waters": 3, "hydrogen_bonds_taken_from_them": 5, "ωB97M-V_charge_on_them_e": -0.12, "ωB97M-V_chemical_potential_less_that_with_no_outer_waters_kJ_per_mol": -10.7}]}, {"species": "[Zr(C₃H₆NO₂)(OH)₃(H₂O)]", "spin": "singlet", "coordination_number": 6, "shape": "distorted octahedral", "opposite_each_other": ["H₂O and OH", "OH and amine N of C₃H₆NO₂", "OH and carboxyl O of C₃H₆NO₂"], "bonds_to_the_centre": [{"donor": "carboxyl O of C₃H₆NO₂", "B3LYP-D4_lengths_Å": [2.158], "ωB97M-V_bond_orders": [0.48]}, {"donor": "amine N of C₃H₆NO₂", "B3LYP-D4_lengths_Å": [2.391], "ωB97M-V_bond_orders": [0.32]}, {"donor": "OH", "B3LYP-D4_lengths_Å": [1.996, 1.998, 2.01], "ωB97M-V_bond_orders": [0.88, 0.86, 0.85]}, {"donor": "H₂O", "B3LYP-D4_lengths_Å": [2.379], "ωB97M-V_bond_orders": [0.25]}], "ωB97M-V_charges_e": {"Zr": 1.7, "C₃H₆NO₂": -0.48, "OH, on average": -0.46, "H₂O": 0.16}, "most_positive_proton": {"on": "O", "ωB97M-V_charge_e": 0.436, "B3LYP-D4_bond_length_Å": 0.971}, "ωB97M-V_levels_eV": {"highest filled": -10.199, "lowest empty": 0.626}, "ωB97M-V_dipole_D": 12.47, "ωB97M-V_SMD_solvation_energy_kJ_per_mol": -170.9, "CCSD_T1_diagnostic": 0.0161, "B3LYP-D4_zero_point_energy_kJ_per_mol": 413.0, "symmetry_number": 1, "searched": {"relaxations by the learned potential": 220, "constitutions ranked by DFT": 32, "forms that DFT began to relax": 9}, "other_forms": [{"form": "[Zr(C₃H₇NO₂)(OH)₄(H₂O)]", "spin": "singlet", "shape": "octahedral", "donors": {"carboxyl O of C₃H₇NO₂": 1, "OH": 4, "H₂O": 1}, "the_ligands'_movable_protons_are_on": {"amine N": 1}, "free_energy_above_it_with_no_outer_waters_kJ_per_mol": {"ωB97M-V": 20.4, "PBE0-D3(BJ)": 19.0, "r²SCAN-D4": 10.8, "LC-ωPBE-D3(BJ)": 22.3}}, {"form": "[Zr(C₃H₆NO₂)(OH)₃(H₂O)₂]", "spin": "singlet", "shape": "pentagonal bipyramidal", "donors": {"amine N of C₃H₆NO₂": 1, "carboxyl O of C₃H₆NO₂": 1, "OH": 3, "H₂O": 2}, "free_energy_above_it_with_no_outer_waters_kJ_per_mol": {"ωB97M-V": 22.2, "PBE0-D3(BJ)": 28.7, "r²SCAN-D4": 22.2, "LC-ωPBE-D3(BJ)": 28.8}}], "B3LYP-D4_harmonic_wavenumbers_cm⁻¹": "42 51 62 96 109 126 130 140 149 165 174 184 186 210 227 238 256 285 302 315 336 355 369 376 479 523 527 557 566 578 604 608 778 862 938 1017 1034 1129 1148 1220 1297 1359 1376 1394 1442 1449 1570 1580 1661 3035 3056 3121 3141 3467 3541 3749 3828 3836 3844 3846", "B3LYP-D4_atoms_Å": "Zr 0.000 0.000 0.000; N -0.784 -2.052 0.943; C -1.944 -1.857 1.838; C -2.097 -2.959 2.881; C -1.875 -0.445 2.440; O -2.524 -0.148 3.446; O -1.139 0.400 1.789; H -1.010 -2.740 0.220; H -0.001 -2.449 1.472; H -2.841 -1.836 1.195; H -2.997 -2.796 3.490; H -1.221 -2.985 3.549; H -2.189 -3.936 2.383; O 1.242 -1.152 -1.060; O 1.583 -0.416 1.726; O -1.551 0.136 -1.248; O 0.775 1.851 -0.118; H 1.589 -2.046 -0.943; H 1.497 0.114 2.535; H 2.520 -0.371 1.477; H -1.777 -0.407 -2.016; H 1.329 2.358 0.490", "forms_compared_with_outer_waters": {"about": "Each is from its own search, and as DFT left it. Their free energies are by ωB97M-V and the learned potential's vibrations, and are unsure by about 10 kJ/mol. ", "forms": [{"form": "[Zr(C₃H₆NO₂)(OH)₃(H₂O)]", "spin": "singlet", "shape": "octahedral", "donors": {"amine N of C₃H₆NO₂": 1, "carboxyl O of C₃H₆NO₂": 1, "OH": 3, "H₂O": 1}, "free_energy_kJ_per_mol": 0}, {"form": "[Zr(C₃H₇NO₂)(OH)₄(H₂O)]", "spin": "singlet", "shape": "octahedral", "donors": {"carboxyl O of C₃H₇NO₂": 1, "OH": 4, "H₂O": 1}, "the_ligands'_movable_protons_are_on": {"amine N": 1}, "free_energy_kJ_per_mol": 11}]}, "its_clusters_with_outer_waters": [{"hydrogen_bonds_given_to_the_outer_waters": 5, "hydrogen_bonds_taken_from_them": 6, "ωB97M-V_charge_on_them_e": -0.06, "B3LYP-D4_bonds_to_the_centre_Å": {"carboxyl O of C₃H₆NO₂": [2.145], "amine N of C₃H₆NO₂": [2.4], "OH": [2.005, 2.024, 2.039], "H₂O": [2.307]}, "ωB97M-V_chemical_potential_less_that_with_no_outer_waters_kJ_per_mol": -13.9}], "the_first_cluster's_B3LYP-D4_atoms_Å": "Zr 0.000 0.000 0.000; N -1.176 -1.904 0.870; C -2.274 -1.530 1.783; C -2.615 -2.611 2.802; C -1.940 -0.171 2.411; O -2.462 0.194 3.473; O -1.121 0.567 1.739; H -1.537 -2.467 0.095; H -0.494 -2.488 1.361; H -3.157 -1.325 1.155; H -3.460 -2.301 3.432; H -1.749 -2.817 3.452; H -2.892 -3.539 2.281; O 1.008 -1.408 -1.077; O 1.486 -0.585 1.664; O -1.502 0.383 -1.302; O 1.040 1.704 -0.193; H 1.226 -2.299 -0.705; H 1.480 0.003 2.463; H 2.424 -0.604 1.345; H -1.261 0.609 -2.233; H 1.622 2.146 0.467; O 1.549 1.159 3.736; H 2.094 0.928 4.503; H 0.686 1.493 4.101; O 1.603 -3.845 0.015; H 2.480 -3.732 0.460; H 1.742 -4.536 -0.649; O -0.462 0.755 -3.868; H -0.297 -0.213 -3.899; H 0.390 1.137 -3.546; O 1.890 1.801 -2.790; H 1.576 1.883 -1.854; H 2.508 1.043 -2.731; O -0.838 2.096 4.608; H -1.497 1.460 4.232; H -0.959 2.050 5.568; O -0.084 -2.003 -3.476; H 0.370 -1.825 -2.608; H 0.513 -2.579 -3.975; O -2.586 -2.101 -2.087; H -2.335 -1.215 -1.744; H -1.825 -2.316 -2.660; O 3.971 -3.339 1.301; H 4.742 -3.798 0.933; H 4.104 -2.387 1.075; O 3.351 -0.502 -1.991; H 2.468 -0.889 -1.728; H 3.760 -1.152 -2.582; O 2.559 2.867 1.807; H 3.511 2.708 1.721; H 2.270 2.290 2.553; O 4.012 -0.675 0.649; H 3.913 -0.553 -0.329; H 4.674 -0.032 0.942; O -3.987 1.095 -0.449; H -3.090 0.835 -0.778; H -4.588 0.444 -0.842"}], "run_times": ["a search by a learned potential (OrbMol-v2, with a cheap continuum), with single points by B3LYP-D4 in C-PCM water in PySCF, 3 runs (3 to 21 atoms): 18 to 189 s each on 8 vCPUs (AMD EPYC).", "relaxation of the likeliest forms by B3LYP-D4 in C-PCM water, in PySCF, 2 runs (18 to 28 atoms): 296 to 1,025 s each on 8 vCPUs (AMD EPYC, Intel Xeon).", "a search by a learned potential (OrbMol-v2, with a cheap continuum), with single points and forces by B3LYP-D4 in C-PCM water in PySCF, 2 runs (13 to 21 atoms): 142 to 198 s each on 8 vCPUs (AMD EPYC, Intel Xeon).", "relaxation of the likeliest forms by B3LYP-D4 in C-PCM water, in PySCF, 3 runs (3 to 13 atoms): 17 to 257 s each on 4 vCPUs (AMD EPYC).", "vibrations by B3LYP-D4 in C-PCM water, in PySCF, 3 runs (3 to 13 atoms): 5 to 289 s each on 4 vCPUs (AMD EPYC, Intel Xeon).", "def2-TZVPD single points in PySCF, in four functionals in SMD water, and in ωB97M-V also in C-PCM and a vacuum, 11 runs (3 to 25 atoms): 11 to 1,262 s each on 4 vCPUs (AMD EPYC, Intel Xeon).", "vibrations by B3LYP-D4 in C-PCM water, in PySCF, 5 runs (15 to 25 atoms): 212 to 1,066 s each on 16 vCPUs (AMD EPYC, Intel Xeon).", "a search for forms with more bound waters by a learned potential (OrbMol-v2, with a cheap continuum), with single points by B3LYP-D4 in C-PCM water in PySCF, 2 runs (21 to 31 atoms): 81 to 318 s each on 8 vCPUs (AMD EPYC, Intel Xeon).", "a search of outer waters by a learned potential (OrbMol-v2, with a cheap continuum), 8 runs (49 to 61 atoms): 443 to 1,449 s each on 32 vCPUs (AMD EPYC, Intel Xeon).", "relaxation with outer waters by B3LYP-D4 in C-PCM water, in PySCF, 13 runs (49 to 61 atoms): 416 to 2,122 s each on 16 vCPUs (AMD EPYC, Intel Xeon).", "a search of outer waters by a learned potential (OrbMol-v2, with a cheap continuum), with a closed-shell stand-in for the centre, 5 runs (51 to 61 atoms): 748 to 1,869 s each on 32 vCPUs (AMD EPYC, Intel Xeon).", "vibrations with outer waters by B3LYP-D4 in C-PCM water, in PySCF, 12 runs (49 to 58 atoms): 1,407 to 2,702 s each on 32 vCPUs (AMD EPYC, Intel Xeon).", "def2-TZVPD single points in PySCF, in three functionals in SMD water, 6 runs (49 to 51 atoms): 658 to 1,027 s each on 16 vCPUs (AMD EPYC, Intel Xeon).", "a search by a learned potential (OrbMol-v2, with a cheap continuum), with single points and forces by B3LYP-D4 in C-PCM water in PySCF (31 atoms): 675 s on 16 vCPUs (AMD EPYC).", "def2-TZVPD single points in PySCF, in three functionals in SMD water, 2 runs (58 to 61 atoms): 965 to 1,078 s each on 32 vCPUs (AMD EPYC)."]}